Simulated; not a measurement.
{"formula": "Nb3SeI3Br3Cl", "space_group": "P3m1", "property": "band gap", "method": {"name": "HSE06, without phonons or spin–orbit coupling, but for the values that name the coupling", "program": "dft", "known_error": "We have no test on such crystals, and in our tests on other compounds of early transition metals HSE06 was usually wider than the measured gap, mostly an edge of absorption, by 0.4 to 1.0 eV."}, "notes": ["The change that spin–orbit coupling makes to the gap is from HSE06 made self-consistent with it."], "structure": {"cell": {"a": 7.331, "c": 6.596}, "sites": [["Nb", "3d", 0.1332, 0.8668, 0], ["Se", "1a", 0, 0, 0.2821], ["I", "3d", 0.5024, 0.4976, 0.2451], ["Br", "3d", 0.8323, 0.1677, 0.7458], ["Cl", "1b", "1/3", "2/3", 0.8197]], "relaxed_in": "r²SCAN+rVV10", "starting_structure": "a calculated one from the Open Quantum Materials Database"}, "values": {"band_gap_eV": 1.49, "gap_type": "direct", "valence_top_at": "Γ", "conduction_bottom_at": "Γ", "least_direct_gap_eV": 1.49, "band_gap_with_spin_orbit_eV": 1.36, "least_direct_gap_with_spin_orbit_eV": 1.36}, "ground_state": {"method": "r²SCAN+rVV10", "program": "dft", "energy_above_hull_meV_per_atom": 35, "band_gap_eV": 0.87, "band_gap_with_spin_orbit_eV": 0.82, "magnetic_order": "none"}, "run_times": {"this_property": ["HSE06 single point with band energies (11 atoms, 4×4×4 k-mesh, bands at 4 k-points): 1.8 min on 16 vCPUs (Intel Xeon).", "HSE06 single point (11 atoms, 18 k-points): 17 s on 16 vCPUs (Intel Xeon).", "HSE06+SOC single point (11 atoms, 18 k-points): 90 s on 16 vCPUs (Intel Xeon).", "Together these used 57 vCPU-minutes."]}}